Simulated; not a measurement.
{"formula": "C10H6N4O4S2", "space_group": "P2_1/c", "property": "orbital make-up of the electronic states", "method": {"name": "r²SCAN+rVV10, with Löwdin's projections of the states", "program": "our DFT code", "known_error": "In our tests on 61 crystals, our DFT code and VASP agreed within 0.05 eV on a centre and 1 point on a share nine times in ten, but another choice of orbitals often changes a share by 10 to 60% of itself, and typically moves a centre by 0.1 eV, or by 0.3 for an early metal's d and 0.7 for a metal's p."}, "notes": ["Our DFT code projects the states on free atoms' orbitals, made orthogonal by Löwdin's method, and our own script averages over energy, so counts and shares are approximate.", "A shell's centre is the mean energy of the middle 80% of its filled states, over all its element's atoms, and its marks are the means around their 10% and 90% points. Its count includes its share of the bonds, so a formally empty shell has one too.", "Energies are from the valence-band top, and states are counted down to −12 eV. A shell may have gaps between its marks, so its centre is a mean and needn't be a level. Weight in a distant band can pull a mark far out, and the centre too.", "The shares of the highest filled and the lowest empty state are means over any states that are degenerate with them. Those within 0.3 eV can differ, since a flatter band nearby can outweigh that state.", "The rest of the states lies in shells that aren't named, such as most elements' outer s, or in no orbital, as between the atoms."], "caution": "Some of these results are doubtful; see the notes after them.", "structure": {"cell": {"a": 5.117, "b": 6.039, "c": 18.602, "beta": 105.33}, "sites": [["C", "4e", 0.04, 0.1553, 0.3602], ["C", "4e", 0.0476, 0.7372, 0.0794], ["C", "4e", 0.0748, 0.0372, 0.673], ["C", "4e", 0.2738, 0.1366, 0.6453], ["C", "4e", 0.3533, 0.0428, 0.5862], ["H", "4e", 0.0145, 0.1094, 0.7192], ["H", "4e", 0.1937, 0.2418, 0.3408], ["H", "4e", 0.5081, 0.12, 0.5645], ["O", "4e", 0.3075, 0.0712, 0.2261], ["O", "4e", 0.4126, 0.5847, 0.3432], ["N", "4e", 0.2405, 0.6426, 0.0533], ["N", "4e", 0.3977, 0.1606, 0.1783], ["S", "4e", 0.1155, 0.0235, 0.9627]], "relaxed_in": "r²SCAN+rVV10", "starting_structure": "a measured one from the Crystallography Open Database"}, "values": {"filled_shells": {"C 2p": {"electrons_per_atom": 2.6, "centre_eV": -5.79, "lower_mark_eV": -10.4, "upper_mark_eV": -2.1}, "H 1s": {"electrons_per_atom": 0.7, "centre_eV": -6.7, "lower_mark_eV": -10.7, "upper_mark_eV": -4.1}, "O 2p": {"electrons_per_atom": 4.4, "centre_eV": -4.22, "lower_mark_eV": -9.0, "upper_mark_eV": -2.0}, "N 2p": {"electrons_per_atom": 2.6, "centre_eV": -5.86, "lower_mark_eV": -9.4, "upper_mark_eV": -1.7}, "S 3p": {"electrons_per_atom": 3.7, "centre_eV": -3.74, "lower_mark_eV": -7.4, "upper_mark_eV": -0.5}}, "shares_within_0.3_eV_of_the_valence_band_top_percent": {"S 3p": 60, "C 2p": 25, "N 2p": 7, "O 2p": 6, "the rest": 1}, "shares_within_0.3_eV_of_the_conduction_band_bottom_percent": {"O 2p": 39, "C 2p": 28, "N 2p": 25, "S 3p": 4, "the rest": 3}, "shares_of_the_highest_filled_state_percent": {"S 3p": 60, "C 2p": 24, "N 2p": 9, "O 2p": 5, "the rest": 2}, "shares_of_the_lowest_empty_state_percent": {"O 2p": 40, "C 2p": 30, "N 2p": 25, "S 3p": 2, "the rest": 3}}, "ground_state": {"method": "r²SCAN+rVV10", "program": "our DFT code", "energy_above_hull_meV_per_atom": 475, "magnetic_order": "none"}, "notes_on_the_results": {"notes": ["What a shell has below the lowest energy that is counted, as in the 2s bands of N, O and F, is left out, so its count can be short. That limit may run through a band here, so the marks and centres of C 2p and H 1s may depend on it.", "The remaining notes are on the crystal's structure and ground state.", "Its volume ends 7% smaller than in the measured structure from which it began. The calculation leaves out thermal and zero-point expansion.", "In our tests on crystals of molecules, so narrow a gap in r²SCAN+rVV10 was typically 25 to 40% narrower than HSE06's, which may itself be too narrow."]}, "run_times": {"this_property": ["Our DFT code, r²SCAN+rVV10 single point with density of states (52 atoms, 60 k-points, 396-point k-mesh for the density of states): 60 s on 16 vCPUs (AMD EPYC)."]}}